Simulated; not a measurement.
{"formula": "GeAsSe", "space_group": "C2/m", "property": "Seebeck coefficient against doping and temperature", "of": {"carriers": "electrons"}, "method": {"name": "Boltzmann equation at a constant relaxation time, on r²SCAN's bands with spin–orbit coupling and without rVV10", "program": "The DFT code and BoltzTraP2 26.3.1", "known_error": "In our tests on 18 doped crystals with gaps under 1 eV in r²SCAN, it missed 76 measured coefficients by 24 μV/K in the median, and nine in ten by under 100."}, "notes": ["BoltzTraP2 interpolated the bands from 562 k-points that symmetry leaves distinct, and misses further points near the edges by about 1 meV.", "Each mass is that of one parabolic band with as many electrons and the same conductivity or Seebeck coefficient. Those are of the electrons alone, and count the undoped crystal's own among them.", "The values without an axis are for grains of all orientations side by side. In so low a symmetry the axes are the conductivity's principal ones, which are found anew at each doping and temperature.", "While one sign of carrier conducts, the coefficient depends on how the relaxation time changes with energy, and not on its length. The second set of values has scattering in proportion to the density of states, which in doped crystals missed measurements by more, nearly always falling short, and sometimes had the wrong sign.", "The highest power factor is sought among the dopings of 10¹⁷ to 10²¹ per cm³ that give the coefficient the carriers' own sign, and leave the Fermi level within 0.5 eV of the gap.", "Doping only moves the Fermi level in the static crystal's bands, which is crude at 10²¹ per cm³. Phonon drag and polarons are left out, and whether the crystal can be so doped or so heated isn't calculated."], "caution": "Some of these results are doubtful; see the notes after them.", "values": {"net_doping_per_cm3": [1e+18, 1e+19, 1e+20, 1e+21], "seebeck_coefficient_microvolt_per_K": {"300 K": [-561, -364, -176, -46], "600 K": [-585, -445, -251, -83], "900 K": [-157, -399, -294, -111]}, "seebeck_coefficient_with_scattering_by_density_of_states_microvolt_per_K": {"300 K": [-511, -315, -135, -41], "600 K": [-542, -405, -215, -74], "900 K": [-156, -373, -265, -99]}, "seebeck_coefficient_by_axis_microvolt_per_K": {"best conducting": {"300 K": [-574, -376, -186, -50], "600 K": [-560, -457, -262, -89], "900 K": [-29, -363, -303, -117]}, "second": {"300 K": [-552, -354, -167, -45], "600 K": [-622, -437, -244, -82], "900 K": [-448, -459, -289, -110]}, "third": {"300 K": [-545, -347, -159, -16], "600 K": [-574, -419, -223, -39], "900 K": [-177, -376, -254, -63]}}, "conductivity_over_relaxation_time_1e18_per_ohm_m_s": {"300 K": [0.059, 0.59, 6.0, 55], "600 K": [0.064, 0.59, 5.9, 56], "900 K": [0.38, 0.69, 5.7, 55]}, "conductivity_over_relaxation_time_by_axis_1e18_per_ohm_m_s": {"best conducting": {"300 K": [0.08, 0.8, 8.6, 93], "600 K": [0.098, 0.88, 9.0, 94], "900 K": [0.72, 1.1, 9.2, 94]}, "second": {"300 K": [0.077, 0.77, 7.6, 63], "600 K": [0.075, 0.71, 7.0, 63], "900 K": [0.31, 0.76, 6.6, 62]}, "third": {"300 K": [0.021, 0.2, 1.9, 10], "600 K": [0.019, 0.17, 1.7, 9.8], "900 K": [0.09, 0.17, 1.4, 9.0]}}, "undoped_seebeck_coefficient_microvolt_per_K": {"600 K": -87, "900 K": -95}, "undoped_seebeck_coefficient_with_scattering_by_density_of_states_microvolt_per_K": {"600 K": -53, "900 K": -99}, "undoped_seebeck_coefficient_by_axis_microvolt_per_K": {"best conducting": {"600 K": 113, "900 K": 37}, "second": {"600 K": -574, "900 K": -429}, "third": {"600 K": -186, "900 K": -122}}, "undoped_conductivity_over_relaxation_time_1e18_per_ohm_m_s": {"600 K": 0.024, "900 K": 0.36}, "undoped_conductivity_over_relaxation_time_by_axis_1e18_per_ohm_m_s": {"best conducting": {"600 K": 0.047, "900 K": 0.72}, "second": {"600 K": 0.018, "900 K": 0.28}, "third": {"600 K": 0.0062, "900 K": 0.087}}, "undoped_carriers_of_each_sign_per_cm3": {"600 K": 2.2e+17, "900 K": 3.7e+18}, "fermi_level_above_the_conduction_band_bottom_eV": {"300 K": [-0.1, -0.04, 0.03, 0.22], "600 K": [-0.26, -0.14, -0.01, 0.21], "900 K": [-0.32, -0.25, -0.07, 0.2]}, "conductivity_mass_in_electron_masses": {"300 K": [0.48, 0.48, 0.47, 0.51], "600 K": [0.48, 0.48, 0.48, 0.51], "900 K": [0.49, 0.49, 0.49, 0.51]}, "seebeck_mass_in_electron_masses": {"300 K": [1.7, 1.7, 1.7, 1.5], "600 K": [1.6, 1.6, 1.6, 1.5], "900 K": [1.5, 1.5, 1.5, 1.4]}, "highest_power_factor_over_relaxation_time_1e10_W_per_m_K2_s": {"300 K": 19, "600 K": 47, "900 K": 75}, "doping_at_that_power_factor_per_cm3": {"300 K": 2e+20, "600 K": 4e+20, "900 K": 5e+20}, "seebeck_coefficient_at_that_power_factor_microvolt_per_K": {"300 K": -139, "600 K": -149, "900 K": -157}, "gap_of_these_bands_eV": 0.67}, "structure": {"cell": {"a": 11.511, "b": 3.84, "c": 6.773, "beta": 93.78}, "sites": [["Ge", "4i", 0.0514, 0, 0.2916], ["As", "4i", 0.4003, 0, 0.9192], ["Se", "4i", 0.1454, 0, 0.6151]], "relaxed_in": "r²SCAN+rVV10", "starting_structure": "a calculated one from the Alexandria database"}, "ground_state": {"method": "r²SCAN+rVV10", "program": "dft", "energy_above_hull_meV_per_atom": 59, "magnetic_order": "none"}, "notes_on_the_results": {"notes": ["The undoped crystal's own electrons and holes change the coefficient by 10 μV/K or more up to 10¹⁸ per cm³ at 600 K and up to 10¹⁹ at 900 K, and the second set's often at heavier doping and lower temperature too. Those values hang on the gap, and on giving electrons and holes the same relaxation time. r²SCAN usually makes a gap too narrow. HSE06 gives these bands a gap of 1.06 eV.", "The bands have a gap of 0.67 eV, against a gap of 0.67 eV without spin–orbit coupling.", "Within 0.3 eV of their bottom, the conduction bands have minima at the zone-boundary point k = (0.5, 0.5, −0.5) (2 valleys) and at a point near k = (0.54, 0, 0.22) (2 valleys, 0.01 eV higher). Here k is in the reciprocal axes of the conventional cell. Valleys with a barrier of under 15 meV between them count as one.", "The undoped values hang on the gap, and the coefficient above all on the assumption that electrons and holes have the same relaxation time. At 300 K the gap is too wide for the sums to give them.", "The remaining notes are on the crystal's structure and ground state.", "The crystal lies 59 meV per atom above another structure of this formula, a measured one (COD 1524563) in space group Pnna.", "At its size, the gap in r²SCAN+rVV10 is typically 20 to 40% too narrow, by our tests, and can be under half the real one."]}, "run_times": {"this_property": ["r²SCAN single point, 2 runs (6 atoms): 5 s (60 k-points) and 12 s (288 k-points) on 4 vCPUs (AMD EPYC).", "r²SCAN single point with band energies (6 atoms, 162 k-points, bands at 235 k-points): 8 s on 16 vCPUs (AMD EPYC).", "r²SCAN single point with band energies, 2 runs (6 atoms, 162 k-points): 8 s (bands at 15 k-points) and 12 s (bands at 50 k-points) on 4 vCPUs (AMD EPYC).", "r²SCAN+SOC single point with band energies, 3 runs (6 atoms, 144 k-points): from 17 s (bands at 85 k-points) to 34 s (bands at 255 k-points) on 16 vCPUs (AMD EPYC), summing to 81 s.", "BoltzTraP2, band interpolation and Boltzmann transport (6 atoms, 6 bands, 562 irreducible k-points): 10 s on 4 vCPUs (Intel Xeon).", "BoltzTraP2, band interpolation and search for valleys (6 atoms, 6 bands, 562 irreducible k-points): 4 s on 4 vCPUs (Intel Xeon).", "Together these used 27 vCPU-minutes."]}}